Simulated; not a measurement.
{"formula": "CuCoCrO4", "space_group": "P4_122", "property": "magnetic ordering temperature, exchange couplings and magnons", "method": {"name": "r²SCAN linear response, with a classical Monte Carlo", "program": "The DFT code and UppASD 6.0.2", "known_error": "On insulators it came within a fifth of the measured ordering temperature for 10 of 16 in our first test, but within a quarter for only 3 of 11 in a second, where it gave 0.5 to 5 times the measured one."}, "notes": ["The spins are turned slightly, with all the electrons free to relax, and the energy is mapped on E = −Σ J e·e over pairs of unit vectors, so a positive J favours parallel spins.", "The response is on a k-mesh of 432 points, with 292 empty bands and a smearing of 0.1 eV.", "The response leaves out the U with which the crystal was relaxed.", "The Curie–Weiss temperature is much rougher than an ordering temperature, and can have the wrong sign where couplings compete.", "The remaining notes are on the crystal's structure and ground state.", "In our tests on ten oxides and oxychlorides of divalent Cu, the gap in r²SCAN with a U missed measured ones by 0.4 eV on average, and was from 1.0 too narrow to 0.4 too wide.", "r²SCAN+U can choose the wrong magnetic order, or give one to a crystal that really has none.", "Where Cu is beyond divalent, the gap and the moments can be false: r²SCAN with a U gave both to LaCuO₃, whose films are paramagnetic metals (Wang et al., arXiv:2504.07369, 2025)."], "values": {"curie_temperature_K": null}, "structure": {"cell": {"a": 5.954, "c": 7.646}, "sites": [["Cu", "4c", 0.2478, 0.2478, 0.375], ["Co", "4a", 0, 0.2451, 0], ["Cr", "4b", 0.5, 0.2431, 0], ["O", "8d", 0.0344, 0.2429, 0.751], ["O", "8d", 0.2444, 0.4581, 0.0058]], "relaxed_in": "r²SCAN+U (U = 3 eV on Cu, 2.3 eV on Co and 1 eV on Cr)", "starting_structure": "a calculated one from the Open Quantum Materials Database"}, "ground_state": {"method": "r²SCAN+U", "program": "dft", "energy_above_hull_meV_per_atom": 31, "magnetic_order": "ferrimagnetic"}, "notes_on_the_results": {"notes": ["Since this calculation closes the gap, none of the figures below is given as a value.", "In this calculation it is a metal, although the ground state has a gap, so what follows are a metal's couplings and may be far from the insulator's. Its spins are Cr 2.00 μB, with what they induce around them. The moment on Cu (0.53 μB) counts as induced, and not as a spin.", "The chief couplings in meV, each with the first atom's number of such neighbours: Cr–Cr −7.26 (2 at 2.89 Å), +5.52 (2 at 4.80 Å), +3.59 (2 at 4.90 Å), +3.78 (4 at 5.06 Å), +3.60 (2 at 5.95 Å), −0.80 (2 at 5.95 Å), +3.08 (2 at 6.54 Å).", "All of one atom's couplings add up to: Cr +38.9 meV. The model fades them out between 7 and 14 Å, and each sum is of the faded ones, though the chief couplings are given whole.", "In the model this order is stable against every small turn, so no spiral, canting or other order lies lower.", "In a classical Monte Carlo (UppASD) it orders at 107 K, against 150 K in mean field. The Curie–Weiss temperature is +150 K.", "Magnons, by UppASD's linear spin-wave theory without anisotropy: their band is 71 meV wide, and the stiffness D of ħω = Dq² is 220 meV Å², the geometric mean of three principal values that run from 180 to 320. That is an exchange stiffness A of 2.6 pJ/m. The higher magnons would be broadened by the electrons' spin flips."]}, "run_times": {"this_property": ["r²SCAN single point (28 atoms, 64 k-points, spin-polarised, light settings): 23 s on 16 vCPUs (AMD EPYC).", "r²SCAN single point with exchange couplings (28 atoms, 432 k-points, spin-polarised): 2.0 h on 32 vCPUs (AMD EPYC).", "UppASD, classical Heisenberg Monte Carlo temperature scan with the model's ground state and spin waves (4 spins and 320 couplings per cell, supercells of some thousands of spins): 26 s on 16 vCPUs (AMD EPYC).", "Together these used 65 vCPU-hours."]}}